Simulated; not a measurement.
{"formula": "Sr3Ag4Zn2", "space_group": "C2/m", "property": "optical response and colour of a metal", "method": {"name": "r²SCAN", "program": "dft", "known_error": "In our tests on 21 metals, its reflectance near 633 nm missed the measured one by 4 percentage points in the median, but by 19 to 28 in copper, TiN and AuAl₂, and in an earlier test by 38 in VN."}, "notes": ["The spectrum is that of independent particles, without local fields or spin–orbit coupling. The free electrons' damping isn't calculated, but taken as 0.1 eV. The transitions between bands are smeared by 0.1 eV, and their lifetimes, which would smooth peaks and dips, are left out.", "A reflectance is a flat surface's at normal incidence, and the colour is that of its mirror reflection in daylight. They and ε are means over polarisations. The film is free-standing and has that mean ε, and the sunlight is AM1.5G. The sphere is far smaller than the wavelength, and a value for a range is a mean over photon energy. The dip is the lowest clear local minimum from 390 to 750 nm, and its place is only rough.", "r²SCAN puts the filled d bands of Ag too high, so any transitions from them begin too low, in a true metal by some tenths of an eV.", "The lowest plasmon is taken as the first energy at which ε₁ rises through zero with an ε₂ under 2, or under 5 if that zero is sharp. The strongest peak of energy loss can lie far higher."], "caution": "The crystal's structure or ground state is in some doubt; see the notes after the results.", "values": {"unscreened_plasma_energy_of_free_electrons_eV": 4.82, "least_unscreened_plasma_energy_over_polarisations_eV": 3.85, "polarisation_of_plasmon_and_onset": "in the direction in which the crystal conducts best", "lowest_plasmon_eV": 4.37, "interband_onset_eV": null, "width_of_clear_window_above_plasmon_eV": 0.0, "reflectance_percent": {"450 nm": 69, "550 nm": 66, "633 nm": 63, "650 nm": 63}, "permittivity_at_633_nm": {"ε1": -9.6, "ε2": 10}, "dip_in_reflectance": {"wavelength_nm": 680, "reflectance_percent": 62}, "interband_ε2": {"0.5 eV": 77, "0.75 eV": 28, "1 eV": 18, "1.25 eV": 16, "1.5 eV": 15, "2 eV": 9.6, "3 eV": 3.6, "5 eV": 3.1}, "plasmonic_quality_−ε1/ε2_at_633_nm": 0.96, "colour_CIELAB": {"L*": 85, "a*": -2, "b*": -3, "C*": 3}, "sunlight_absorbed_by_an_opaque_piece_percent": 29, "daylight_through_a_10_nm_film_percent": 40, "width_of_hyperbolic_range_eV": 0.0, "absorption_of_a_small_sphere_in_water_um2_per_um3": {"400 to 700 nm": 28, "700 to 1350 nm": 7.8}, "mean_interband_ε2_from_800_to_2500_nm": 25}, "structure": {"cell": {"a": 11.677, "b": 4.634, "c": 9.076, "beta": 106.01}, "sites": [["Sr", "2a", 0, 0, 0], ["Sr", "4i", 0.3361, 0, 0.3305], ["Ag", "4i", 0.0624, 0, 0.3876], ["Ag", "4i", 0.2823, 0, 0.9371], ["Zn", "4i", 0.3863, 0, 0.7161]], "relaxed_in": "r²SCAN", "starting_structure": "a calculated one from the Alexandria database"}, "ground_state": {"method": "r²SCAN", "program": "dft", "energy_above_hull_meV_per_atom": 11, "magnetic_order": "none"}, "notes_on_the_results": {"notes": ["The free electrons' plasma energy is 4.82 eV (5.4 along b, 5.1 at 20° from c and 3.8 at 36° from a). The plasmon is given for light polarised in the direction in which the crystal conducts best. With the transitions between bands, the lowest plasmon lies at 4.37 eV, where that polarisation's ε₁ rises through zero and ε₂, with the free electrons' part, is 1.2.", "Up to 8 eV, the mean ε₂ of the transitions between bands has a local peak of 3.4 at 5.5 eV. For light polarised in the direction in which the crystal conducts best, the ε₂ of the transitions between bands is already over 1 at 0.3 eV, the lowest energy that is looked at, so no onset is given. It is over 1 at the plasmon, so no clear window, in which it would stay under 1, opens there.", "At 633 nm, by axis, ε is −16 + 10i at 28° from c, −14 + 12i along b and 0.82 + 8.0i at 44° from a. Depending on the polarisation, the reflectance runs from 36 to 78%, a contrast of 41 points by the unrounded values.", "Between 0.5 and 5 eV, a small sphere of it in water absorbs with its most prominent peak at 3.48 eV, where its cross-section for each volume is 183 μm² per μm³ and ε is −3.3 + 1.5i for the polarisation that absorbs most. The sphere's plasmon needs ε₁ near −3.5 and a small ε₂.", "From 5.46 eV to 6.54 eV, ε₁ is negative for one polarisation and positive for another, and that is the widest of several such stretches. But to count as hyperbolic it has to be larger in size than ε₂ in both, and no such range is 0.05 eV wide. Within that stretch it comes nearest at 6.02 eV, where ε is −0.74 + 2.7i along b and 0.92 + 3.4i at 43° from a.", "The remaining notes are on the crystal's structure and ground state.", "The crystal's relaxation moved far from the starting structure."]}, "run_times": {"this_property": ["r²SCAN single point with independent-particle optics (9 atoms, 240 k-points, 120-point k-mesh for the optics, 148 bands, k·p interpolation between the k-points): 2.5 min on 4 vCPUs (AMD EPYC)."]}}